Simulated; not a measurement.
{"formula": "Ca2Pt4Zn3In", "space_group": "P-4m2", "property": "electric field gradients and quadrupole couplings", "method": {"name": "r²SCAN", "program": "dft", "known_error": "These runs use's own PAW data, which differ from the ground state's."}, "notes": ["The gradients are for atoms at rest. Vzz is the tensor's principal value of largest size. A coupling is the size of eQVzz/h, for the isotope's tabulated quadrupole moment Q (Stone, IAEA, INDC(NDS)-0833, 2021). A site's number counts its element's sites in the structure's order.", "Spin–orbit coupling is left out, which can move the gradients at and beside Pt and In. In our tests it moved some heavy elements' by next to nothing, and Bi's in Bi₂Se₃ by over half."], "caution": "Some of these results are doubtful; see the notes after them.", "structure": {"cell": {"a": 4.181, "c": 10.988}, "sites": [["Ca", "2g", 0, 0.5, 0.2314], ["Pt", "1a", 0, 0, 0], ["Pt", "1b", 0.5, 0.5, 0], ["Pt", "2g", 0, 0.5, 0.6479], ["Zn", "1c", 0.5, 0.5, 0.5], ["Zn", "2g", 0, 0.5, 0.8718], ["In", "1d", 0, 0, 0.5]], "relaxed_in": "r²SCAN", "starting_structure": "a calculated one from the Alexandria database"}, "values": {"sites": {"Ca": {"Vzz_1e21_V_per_m2": 1.01, "asymmetry": 0.2, "isotope": "43Ca", "quadrupole_coupling_size_MHz": 0.998, "highest_NQR_line_MHz": 0.213}, "Pt1": {"Vzz_1e21_V_per_m2": 22.9, "asymmetry": 0.0, "Vzz_axis": "along c"}, "Pt2": {"Vzz_1e21_V_per_m2": 23.0, "asymmetry": 0.0, "Vzz_axis": "along c"}, "Pt3": {"Vzz_1e21_V_per_m2": -15.8, "asymmetry": 0.27, "Vzz_axis": "along c (towards a neighbouring Zn)"}, "Zn1": {"Vzz_1e21_V_per_m2": 0.5, "asymmetry": 0.0, "isotope": "67Zn", "quadrupole_coupling_size_MHz": 1.47, "highest_NQR_line_MHz": 0.441}, "Zn2": {"Vzz_1e21_V_per_m2": -5.2, "asymmetry": 0.0, "isotope": "67Zn", "quadrupole_coupling_size_MHz": 15.3, "highest_NQR_line_MHz": 4.6}, "In": {"Vzz_1e21_V_per_m2": -1.24, "asymmetry": 0.0, "isotope": "115In", "quadrupole_coupling_size_MHz": 23.2, "highest_NQR_line_MHz": 3.86}}}, "ground_state": {"method": "r²SCAN", "program": "dft", "energy_above_hull_meV_per_atom": 52, "magnetic_order": "none"}, "notes_on_the_results": {"notes": ["By Löwdin's projections in the DFT code, Pt1's d orbitals hold 9.27 electrons, and dxy + dx²−y² − (dxz + dyz)/2 − dz² is −0.07, with z along the axis of Vzz; Pt2's d orbitals hold 9.27 electrons, and dxy + dx²−y² − (dxz + dyz)/2 − dz² is −0.07, with z along the axis of Vzz; Pt3's d orbitals hold 9.28 electrons, and dxy + dx²−y² − (dxz + dyz)/2 − dz² is +0.05, with z along the axis of Vzz. These counts move charge from anions to cations, so they compare only between sites with like neighbours, and to about 0.03 electron. A positive imbalance makes Vzz more positive, but uneven p orbitals, which aren't counted, often outweigh it.", "The gradient at Pt1, Pt2 and Pt3 is what is left of large parts that cancel.", "At Ca, Zn1, Zn2 and In, a coarser mesh of k-points may change the gradient by up to a quarter, or by 0.04 × 10²¹ V/m² where it is small.", "We haven't compared a gradient at Pt1, Pt2 and Pt3 with measurement, so the known error doesn't cover it."]}, "run_times": {"this_property": ["r²SCAN single point with electric field gradients (10 atoms, 1,960 k-points): 90 s on 4 vCPUs (Intel Xeon).", "r²SCAN single point with electric field gradients on a coarser k-mesh as a check (10 atoms, 968 k-points): 49 s on 4 vCPUs (Intel Xeon).", "r²SCAN single point (10 atoms, 432 k-points): 29 s on 4 vCPUs (AMD EPYC).", "Together these used 11 vCPU-minutes."]}}